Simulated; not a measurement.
{"formula": "CsDyZnTe3", "space_group": "Cmcm", "property": "formation and cohesive energy", "units": {"formation energy": "eV per atom"}, "notes": ["The measured volume is a single paper's, mostly at room temperature, and other papers' can differ from it by 1 or 2%.", "These energies are for 0 K, without zero-point motion, and without spin–orbit coupling unless their method names it.", "The starting structure is a measured one from the Crystallography Open Database, with 12 atoms in the primitive cell.", "Our PAW files hold the 4f electrons of Dy in the core, as those of a trivalent ion, so its 4f moments and levels are left out unless a method treats that shell by name.", "A method without structure_from relaxed the crystal itself. Its time sums all of its runs on this crystal, with any search of magnetic orders. A method with structure_from starts from that ground state, whose runs its time leaves out, and so does one with relaxed_again_from, which then relaxes the crystal by its own method. Runs on elements and free atoms, which many crystals share, are mostly left out too. Machines differ, so like runs' times can differ severalfold. K-points are counted before symmetry."], "calculated": {"the local density approximation": [{"method": "LDA", "program": "our DFT code", "notes": ["Its PAW files were made for PBE, and in tests two programs' LDA formation energies typically differed by 0.01 eV per atom, and by 0.02 in oxides."], "values": {"formation energy": -1.089}, "volume_above_measured_percent": -6.5, "vCPU_hours": 0.31, "longest_run": "Our DFT code, LDA relaxation (12 atoms, 24 k-points, 10 steps): 2.6 min on 4 vCPUs (Intel Xeon)"}], "GGAs": [{"method": "AM05", "program": "VASP 6.6.1", "values": {"formation energy": -1.068}, "volume_above_measured_percent": 2.0}, {"method": "BLYP", "program": "our DFT code", "values": {"formation energy": -1.179}, "volume_above_measured_percent": 15.2, "vCPU_hours": 0.43, "longest_run": "Our DFT code, BLYP relaxation (12 atoms, 24 k-points, 9 steps): 2.8 min on 4 vCPUs (Intel Xeon)"}, {"method": "PBE", "program": "VASP 6.6.1", "values": {"formation energy": -1.107}, "volume_above_measured_percent": 6.0}, {"method": "PBE", "program": "our DFT code", "values": {"formation energy": -1.109}, "volume_above_measured_percent": 6.0, "vCPU_hours": 0.5, "longest_run": "Our DFT code, PBE relaxation (12 atoms, 24 k-points, 8 steps): 3.4 min on 4 vCPUs (Intel Xeon)"}, {"method": "PBEsol", "program": "our DFT code", "values": {"formation energy": -1.079}, "volume_above_measured_percent": -1.6, "vCPU_hours": 0.34, "longest_run": "Our DFT code, PBEsol relaxation (12 atoms, 24 k-points, 10 steps): 2.7 min on 4 vCPUs (Intel Xeon)"}, {"method": "PBEsol", "program": "VASP 6.6.1", "values": {"formation energy": -1.076}, "volume_above_measured_percent": -1.7}, {"method": "revPBE", "program": "our DFT code", "values": {"formation energy": -1.124}, "volume_above_measured_percent": 11.9, "vCPU_hours": 0.38, "longest_run": "Our DFT code, revPBE relaxation (12 atoms, 24 k-points, 9 steps): 2.7 min on 4 vCPUs (Intel Xeon)"}, {"method": "RPBE", "program": "our DFT code", "values": {"formation energy": -1.117}, "volume_above_measured_percent": 13.6, "vCPU_hours": 0.44, "longest_run": "Our DFT code, RPBE relaxation (12 atoms, 24 k-points, 11 steps): 3.4 min on 4 vCPUs (Intel Xeon)"}], "GGAs with dispersion forces": [{"method": "BEEF-vdW", "program": "VASP 6.6.1", "values": {"formation energy": -1.119}, "volume_above_measured_percent": 7.8}, {"method": "optB86b-vdW", "program": "VASP 6.6.1", "values": {"formation energy": -1.118}, "volume_above_measured_percent": -0.7}, {"method": "optB88-vdW", "program": "VASP 6.6.1", "values": {"formation energy": -1.153}, "volume_above_measured_percent": 1.2}, {"method": "PBE+D3", "program": "our DFT code", "values": {"formation energy": -1.074}, "volume_above_measured_percent": -1.5, "vCPU_hours": 0.49, "longest_run": "Our DFT code, PBE+D3 relaxation (12 atoms, 24 k-points, 12 steps): 4.4 min on 4 vCPUs (Intel Xeon)"}, {"method": "rev-vdW-DF2", "program": "VASP 6.6.1", "values": {"formation energy": -1.107}, "volume_above_measured_percent": -0.2}, {"method": "revPBE+D3", "program": "our DFT code", "values": {"formation energy": -1.04}, "volume_above_measured_percent": -2.4, "vCPU_hours": 0.34, "longest_run": "Our DFT code, revPBE+D3 relaxation (12 atoms, 24 k-points, 9 steps): 2.6 min on 4 vCPUs (Intel Xeon)"}, {"method": "rVV10", "program": "VASP 6.6.1", "values": {"formation energy": -1.084}, "volume_above_measured_percent": 2.7}, {"method": "vdW-DF-cx", "program": "VASP 6.6.1", "values": {"formation energy": -1.1}, "volume_above_measured_percent": -1.8}, {"method": "vdW-DF2", "program": "VASP 6.6.1", "values": {"formation energy": -1.153}, "volume_above_measured_percent": 11.8}, {"method": "vdW-DF3-opt2", "program": "VASP 6.6.1", "values": {"formation energy": -1.104}, "volume_above_measured_percent": -1.2}], "meta-GGAs": [{"method": "LAK", "program": "VASP 6.6.1", "values": {"formation energy": -1.238}, "volume_above_measured_percent": 7.6}, {"method": "MS2", "program": "VASP 6.6.1", "values": {"formation energy": -1.13}, "volume_above_measured_percent": 1.8}, {"method": "revTPSS", "program": "VASP 6.6.1", "notes": ["In our tests this functional took one or more elements, which it isn't run on, to energies that seem too low by over 0.1 eV per atom. A compound could do the same."], "values": {"formation energy": -1.123}, "volume_above_measured_percent": 2.3}, {"method": "r²SCAN", "program": "our DFT code", "values": {}, "volume_above_measured_percent": 3.7}, {"method": "r²SCAN", "program": "VASP 6.6.1", "values": {}, "volume_above_measured_percent": 3.6}, {"method": "r²SCAN+D3", "program": "our DFT code", "values": {"formation energy": -1.303}, "volume_above_measured_percent": 0.3, "vCPU_hours": 0.24, "longest_run": "Our DFT code, r²SCAN+D3 relaxation (12 atoms, 24 k-points, 6 steps): 67 s on 4 vCPUs (Intel Xeon)"}, {"method": "r²SCAN+D4", "program": "our DFT code", "values": {"formation energy": -1.303}, "volume_above_measured_percent": 1.6, "vCPU_hours": 0.35, "longest_run": "Our DFT code, r²SCAN+D4 relaxation (12 atoms, 24 k-points, 7 steps): 1.7 min on 4 vCPUs (Intel Xeon)"}, {"method": "r²SCAN+rVV10", "program": "our DFT code", "values": {}, "volume_above_measured_percent": -0.1}, {"method": "SCAN", "program": "VASP 6.6.1", "values": {"formation energy": -1.223}, "volume_above_measured_percent": 2.4}, {"method": "r²SCAN+rVV10, corrected for spin–orbit coupling", "program": "our DFT code", "structure_from": "r²SCAN+rVV10", "spin_orbit_shift_from": {}, "values": {}}, {"method": "r²SCAN, corrected for spin–orbit coupling", "program": "our DFT code", "structure_from": "r²SCAN", "spin_orbit_shift_from": {}, "values": {}}], "hybrid functionals": [{"method": "B3LYP", "program": "our DFT code", "values": {"formation energy": -1.341}, "volume_above_measured_percent": 11.8, "vCPU_hours": 4.7, "longest_run": "Our DFT code, B3LYP relaxation (12 atoms, 20 k-points, 9 steps): 14 min on 16 vCPUs (Intel Xeon)"}, {"method": "HSE06", "program": "our DFT code", "values": {"formation energy": -1.296}, "volume_above_measured_percent": 4.7, "vCPU_hours": 3.4, "longest_run": "Our DFT code, HSE06 relaxation (12 atoms, 20 k-points, 6 steps): 7.5 min on 16 vCPUs (AMD EPYC)"}, {"method": "HSE06+D3", "program": "our DFT code", "values": {"formation energy": -1.284}, "volume_above_measured_percent": -5.5, "vCPU_hours": 3.8, "longest_run": "Our DFT code, HSE06+D3 relaxation (12 atoms, 20 k-points, 8 steps): 12 min on 16 vCPUs (Intel Xeon)"}, {"method": "HSEsol", "program": "our DFT code", "values": {"formation energy": -1.286}, "volume_above_measured_percent": -0.6, "vCPU_hours": 3.6, "longest_run": "Our DFT code, HSEsol relaxation (12 atoms, 20 k-points, 7 steps): 10 min on 16 vCPUs (AMD EPYC)"}, {"method": "PBE0", "program": "our DFT code", "values": {}, "volume_above_measured_percent": 4.5, "vCPU_hours": 3.3, "longest_run": "Our DFT code, PBE0 relaxation (12 atoms, 20 k-points, 6 steps): 9.4 min on 16 vCPUs (AMD EPYC)"}, {"method": "r²SCAN0", "program": "our DFT code", "values": {"formation energy": -1.437}, "volume_above_measured_percent": 3.3, "vCPU_hours": 2.8, "longest_run": "Our DFT code, r²SCAN0 relaxation (12 atoms, 20 k-points, 5 steps): 7.0 min on 16 vCPUs (Intel Xeon)"}, {"method": "r²SCANh", "program": "our DFT code", "values": {"formation energy": -1.369}, "volume_above_measured_percent": 3.6, "vCPU_hours": 2.4, "longest_run": "Our DFT code, r²SCANh relaxation (12 atoms, 20 k-points, 4 steps): 6.0 min on 16 vCPUs (Intel Xeon)"}, {"method": "HSE06, corrected for spin–orbit coupling", "program": "our DFT code", "structure_from": "HSE06", "spin_orbit_shift_from": {"formation energy": "r²SCAN+SOC in VASP"}, "values": {"formation energy": -1.283}}]}, "without_a_value": [{"methods": ["HSE06 in VASP"], "why": "Our set-up doesn't run it."}, {"methods": ["r²SCAN in ABINIT"], "why": "Our set-up doesn't run it."}, {"methods": ["r²SCAN-L in VASP"], "why": "Our set-up doesn't run it."}, {"methods": ["OFR2 in VASP"], "why": "Our set-up doesn't run it."}], "notes_on_the_results": {"notes_on_several_methods": [{"methods": ["r²SCAN", "r²SCAN+rVV10", "r²SCAN+rVV10, corrected for spin–orbit coupling", "r²SCAN, corrected for spin–orbit coupling"]}]}}